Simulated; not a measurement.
{"formula": "K2NaAg2Cl7", "space_group": "I4/mmm", "property": "band gap", "method": {"name": "HSE06, without phonons or spin–orbit coupling", "program": "dft", "known_error": "In our tests HSE06 closed several narrow gaps, of up to 0.3 eV, and an optical one of 0.75 eV. A zero can also be false where the real crystal has a lower symmetry."}, "notes": ["The calculation keeps the crystal's symmetry, so it could miss a gap that needs orbitals or charges to order, or atoms to pair."], "caution": "The crystal's structure or ground state is in some doubt; see the notes after the results.", "values": {"band_gap_eV": 0.0}, "structure": {"cell": {"a": 5.007, "c": 25.129}, "sites": [["K", "4e", 0, 0, 0.1786], ["Na", "2a", 0, 0, 0], ["Ag", "4e", 0, 0, 0.4009], ["Cl", "2b", 0, 0, 0.5], ["Cl", "4e", 0, 0, 0.3003], ["Cl", "8g", 0, 0.5, 0.0926]], "relaxed_in": "r²SCAN+rVV10", "starting_structure": "a calculated one from the Alexandria database"}, "ground_state": {"method": "r²SCAN+rVV10", "program": "dft", "energy_above_hull_meV_per_atom": 72, "band_gap_eV": 0.0, "magnetic_order": "none"}, "notes_on_the_results": {"notes": ["The remaining notes are on the crystal's structure and ground state.", "By the formula's charges, there are holes on its Ag or its anions, which r²SCAN+rVV10 may spread too far. So the real crystal may have moments or a gap, as most other salts with such holes do in our calculations."]}, "run_times": {"this_property": ["HSE06 single point with band energies (12 atoms, 64 k-points, bands at 3 k-points): 39 s on 16 vCPUs (Intel Xeon).", "HSE06 single point (12 atoms, 64 k-points): 24 s on 16 vCPUs (Intel Xeon).", "Together these used 17 vCPU-minutes."]}}